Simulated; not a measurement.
{"formula": "SmTbO2Se", "space_group": "P3m1", "property": "effective masses", "method": {"name": "r²SCAN without spin–orbit coupling or phonons, as the bare bands' conductivity masses, averaged over each edge's carriers at 300 K", "program": "Our DFT code and BoltzTraP2 26.3.1", "known_error": "We have no test with 4f electrons in the core, and in our tests against HSE06 with spin–orbit coupling, r²SCAN's mean masses were 8% off for the electrons of 12 semiconductors and 13% off for the holes of nine, which were mostly too light."}, "notes": ["A carrier's mass is the harmonic mean over directions.", "The distance to the next band is the least at one k-point, among the states within 0.1 eV of the edge.", "Real 4f levels, which are left out, can lie within the gap, and then take the place of a band edge.", "The remaining notes are on the crystal's structure and ground state.", "Sm and Tb are calculated as trivalent, with their 4f electrons held in the core, so those moments and levels are left out. Their PAW files are pslibrary's, regenerated with an added f projector that was set by agreement with VASP.", "The gap in r²SCAN is usually too narrow, unless a real 4f level lies inside it."], "values": {"electron_mass_mₑ": 0.63, "electron_masses_by_direction_mₑ": {"in the ab plane": 0.57, "along c": 0.8}, "electron_density_of_states_mass_mₑ": 0.99, "effective_density_of_conduction_states_at_300_K_per_cm3": 2.5e+19, "conduction_bottom_at": "K", "distance_to_the_next_conduction_band_eV": 2.11, "hole_mass_mₑ": 0.81, "hole_masses_by_direction_mₑ": {"in the ab plane": 0.59, "along c": 3.7}, "hole_density_of_states_mass_mₑ": 1.9, "effective_density_of_valence_states_at_300_K_per_cm3": 6.8e+19, "valence_top_at": "A", "distance_to_the_next_valence_band_eV": 0.0}, "structure": {"cell": {"a": 3.893, "c": 6.882}, "sites": [["Sm", "1a", 0, 0, 0], ["Tb", "1b", "1/3", "2/3", 0.4199], ["O", "1a", 0, 0, 0.3397], ["O", "1b", "1/3", "2/3", 0.0892], ["Se", "1c", "2/3", "1/3", 0.7067]], "relaxed_in": "r²SCAN", "starting_structure": "a calculated one from the Open Quantum Materials Database"}, "ground_state": {"method": "r²SCAN", "program": "our DFT code", "energy_above_hull_meV_per_atom": 4, "magnetic_order_without_4f_moments": "none"}, "notes_on_the_results": {"notes": ["Two bands meet at the valence top, to within 5 meV.", "The remaining notes are on the crystal's structure and ground state.", "Sm's empty 4f level may really lie below the conduction band, and narrow the gap. Tb's filled 4f level can really lie above the anions' bands, and narrow the gap greatly."]}, "run_times": {"this_property": ["Our DFT code, r²SCAN single point with band energies, 6 runs (5 atoms, 144 k-points): from 7 s (bands at 11 k-points) to 15 s (bands at 320 k-points) on 4 vCPUs (Intel Xeon), summing to 73 s.", "BoltzTraP2, band interpolation and Boltzmann transport (5 atoms, 3 bands, 439 irreducible k-points): 44 s on 4 vCPUs (Intel Xeon).", "Together these used 7.8 vCPU-minutes."]}}